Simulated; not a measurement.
{"material": "amorphous SiO₂/largely crystalline HfO₂ with an oxide layer of 50% P and 50% W", "family": "dipole layers between amorphous silica and largely crystalline hafnia", "design": {"dopant": "W", "codopant": "P", "share": 50}, "added_cations_1e14_per_cm2": {"P": 3.63, "W": 3.63}, "method": "Learned potentials made this structure. NEP89 quenched the two films, and PET-MAD relaxed them, and then, with every mass set to 25 u, melted the middle of the stack at 5000 K, held it at 3200 K for 4.5 ps, cooled it to 1400 K in 9 ps and then to 100 K, and relaxed it. r²SCAN at 500 eV (PAW, Γ point, dipole correction) then relaxed it for up to 12 steps, towards 0.12 eV/Å. Atoms tagged 0 stayed where the potentials put them, and those tagged 2 moved as one body. The undoped stacks' and crystalline oxides' values were calculated beforehand in the DFT code, with the same PAW files. A threshold shift is the vacuum step of a blank, which is the same stack with a layer of HfO₂, less this stack's. In trials with P alone, no chain of bonds joined the silica to the hafnia in 3 of 16 cells. The shift of such a cell is that of two separate faces with the oxide between them, and not of a bonded gate stack.", "check_against_measurements": "This method missed its check: for six elements, differences between mean shifts were 0.32 V off, where 0.25 was allowed and predicting no change gives 0.44. That supports a large change's direction, and not its size. The other quantities are unchecked. No measured shift was compared for P. No measured shift was compared for W.", "limits": "There is no silicon channel, gate metal or fixed charge, and the layer was put at the interface by hand. The potentials have no explicit long-range electrostatics. PET-MAD's energies favour large dipoles more than r²SCAN's do, so it probably exaggerates differences between layers. The slab's free faces can set its gap. The melt's height is fixed by an assumed volume for each oxide, which the added thickness mostly repeats.", "note": "This is one small glass. Its step scatters from glass to glass by 0.6 to 1.2 V, depending on the layer, so only the mean of many is a prediction. A state's shares are as the DFT code divides it among the atoms, and another division would give other shares.", "zero_of_the_shifts": "The blank only adds HfO₂ to HfO₂, which should shift nothing, yet its vacuum step lies 0.26 ± 0.05 V from that of the stack with no layer, for an unknown cause. So the zero of these shifts is unsure by about that much, and those from the blank were mostly more negative than the measured ones.", "threshold_shift_of_all_cells_V": {"mean": -0.335, "standard_error": 0.097, "cells": 124, "mean_from_the_stack_with_no_layer": -0.058}, "r2SCAN": {"vacuum_step_hafnia_less_silica_eV": -1.381, "slab_gap_eV": 2.036, "highest_filled_state_shares": {"O": 0.93, "Si": 0.0, "Hf": 0.02, "W": 0.0, "P": 0.05}, "lowest_empty_state_shares": {"O": 0.36, "Si": 0.0, "Hf": 0.06, "W": 0.58, "P": 0.0}, "threshold_shift_V": -0.001, "largest_force_left_eV_per_angstrom": 0.092, "dopants": {"P": {"effective_coordination_number": 3.86, "oxygen_bond_angstrom": 1.539, "share_of_its_oxygens_on_Si": 0.19, "share_of_its_oxygens_on_Hf": 0.31}, "W": {"effective_coordination_number": 4.62, "oxygen_bond_angstrom": 1.855, "share_of_its_oxygens_on_Si": 0.05, "share_of_its_oxygens_on_Hf": 0.53}}, "Si_O_Si_bridges": 46, "oxygens_on_one_Si": 4, "O_O_bonds": 0}, "structure_from_the_learned_potentials": {"cell_angstrom": [10.5, 10.5, 31.0], "elements": "O O O O O O O O Si O Si O O O Si O Si O O Si O Si O O Si Si Si O O O Si O O O Si O Si O O O Si O O O O O O O O Si Si Si Si O Si O O O O Si O O Si O Si O Si O O O Si Si Hf O O Hf Hf O O O O Hf O O O O O Hf O Hf O O O O Hf O O Hf O Hf O Hf O O O O O O Hf O O O O Hf Hf Hf O Hf O O Hf O O O Hf O Hf O O O Hf Hf O O Hf O Hf O O O Hf O Hf O O O O W O O P O W O O W W O P O P O O O O O O O O P O O O O", "tags": "001010101101101100101000000111100101010101101000101000101111001110101011212122221212212111121121211212122211222212112122112122122122112111121211111111111111111111111111111111", "positions_angstrom": [[5.346, 7.885, 5.706], [6.791, 5.822, 6.107], [9.618, 2.058, 9.849], [0.037, 2.566, 6.922], [6.791, 6.575, 12.167], [3.437, 4.273, 8.341], [8.711, 5.07, 12.551], [1.665, 0.792, 5.954], [3.72, 8.691, 11.482], [9.576, 10.125, 9.629], [1.586, 2.216, 6.716], [7.346, 4.906, 10.214], [0.186, 8.606, 11.335], [2.336, 8.826, 7.453], [8.509, 0.849, 9.469], [1.584, 3.432, 9.925], [7.77, 0.373, 6.555], [4.191, 5.452, 6.083], [6.417, 3.869, 12.465], [1.474, 7.513, 7.929], [6.473, 4.19, 17.927], [8.383, 5.905, 6.376], [7.542, 0.557, 8.151], [5.347, 9.317, 7.903], [9.937, 8.491, 6.166], [5.214, 8.133, 9.017], [2.143, 9.734, 6.092], [0.085, 3.388, 11.975], [5.008, 8.298, 12.327], [3.898, 8.358, 9.895], [10.459, 10.164, 11.013], [5.153, 6.782, 8.102], [8.458, 3.424, 8.242], [1.055, 4.578, 16.384], [2.932, 2.97, 9.156], [3.613, 10.285, 11.646], [5.375, 6.476, 6.505], [7.426, 9.258, 12.31], [8.534, 5.994, 8.002], [2.498, 7.769, 11.936], [9.028, 3.075, 6.744], [7.335, 1.387, 13.215], [9.926, 4.702, 9.864], [8.937, 9.77, 6.256], [0.602, 6.049, 11.927], [9.098, 7.178, 5.63], [3.725, 9.862, 5.65], [1.899, 6.135, 7.149], [7.443, 0.854, 10.688], [8.52, 4.809, 9.112], [6.478, 8.089, 11.724], [2.922, 4.879, 6.91], [5.168, 9.394, 6.274], [10.449, 7.977, 7.621], [7.901, 0.308, 12.164], [0.84, 8.941, 5.387], [6.453, 8.142, 10.077], [1.312, 0.582, 10.859], [9.53, 0.29, 12.196], [0.056, 3.275, 10.359], [6.382, 10.398, 5.841], [2.355, 1.893, 8.103], [1.166, 7.343, 11.129], [3.668, 2.034, 10.258], [6.424, 2.667, 13.576], [8.192, 1.866, 6.047], [2.792, 1.109, 11.318], [2.261, 3.598, 6.119], [1.469, 7.15, 9.532], [8.988, 4.465, 5.892], [10.284, 4.841, 12.614], [7.282, 5.088, 11.835], [4.041, 2.471, 25.187], [9.783, 2.266, 19.906], [2.752, 4.224, 25.557], [6.333, 7.752, 19.813], [1.375, 4.223, 24.088], [0.253, 9.474, 23.791], [8.033, 5.966, 23.597], [8.027, 9.468, 23.596], [6.608, 2.404, 20.014], [4.037, 9.471, 25.188], [10.007, 6.483, 15.777], [5.506, 5.972, 23.79], [5.191, 7.721, 25.609], [6.883, 4.172, 21.891], [2.779, 9.472, 23.605], [5.911, 4.372, 20.077], [1.745, 9.608, 19.904], [0.385, 4.023, 20.439], [9.837, 9.795, 19.939], [7.997, 7.72, 25.549], [6.932, 0.722, 21.957], [4.792, 6.289, 19.726], [1.374, 7.724, 24.089], [10.172, 5.908, 20.17], [2.746, 0.722, 25.559], [3.124, 9.317, 21.518], [1.613, 7.757, 21.939], [4.043, 5.971, 25.185], [9.546, 0.795, 21.791], [6.626, 4.223, 24.082], [3.481, 9.126, 17.207], [10.438, 7.724, 25.613], [5.193, 4.222, 25.61], [2.749, 7.724, 25.561], [3.775, 2.457, 19.488], [1.749, 4.525, 21.899], [9.286, 9.471, 25.18], [2.783, 5.975, 23.604], [0.255, 2.474, 23.791], [5.502, 9.474, 23.792], [4.303, 4.336, 21.371], [9.288, 2.472, 25.181], [5.581, 0.537, 19.973], [3.599, 7.492, 18.37], [5.189, 0.723, 25.612], [3.292, 2.623, 21.594], [7.996, 0.724, 25.545], [10.436, 0.722, 25.609], [0.432, 7.882, 20.107], [0.082, 7.782, 18.048], [7.999, 4.225, 25.558], [9.48, 7.856, 21.575], [6.619, 0.723, 24.08], [8.03, 2.48, 23.597], [8.359, 9.595, 21.524], [0.258, 5.974, 23.796], [10.44, 4.221, 25.611], [1.469, 0.21, 21.962], [1.372, 0.723, 24.087], [9.287, 5.97, 25.183], [1.43, 2.313, 21.062], [2.264, 6.915, 19.754], [6.622, 7.723, 24.079], [4.174, 7.684, 22.083], [3.171, 6.163, 21.477], [4.128, 0.767, 21.478], [1.794, 3.911, 18.984], [2.781, 2.469, 23.606], [8.538, 5.999, 21.551], [5.503, 2.474, 23.792], [8.191, 2.395, 21.451], [9.362, 4.094, 21.793], [6.972, 3.305, 14.973], [8.828, 9.065, 16.283], [7.288, 5.822, 20.002], [2.946, 4.806, 15.884], [4.917, 2.105, 13.722], [2.641, 6.044, 14.783], [2.547, 2.648, 18.5], [3.318, 5.835, 17.353], [6.782, 4.679, 16.262], [3.059, 3.45, 14.557], [4.55, 9.087, 20.013], [0.576, 0.675, 20.379], [9.032, 7.607, 17.106], [8.006, 7.722, 18.577], [5.007, 9.519, 17.052], [5.594, 9.64, 15.727], [10.227, 4.965, 15.677], [2.677, 2.021, 12.654], [3.057, 2.926, 17.117], [0.083, 4.651, 14.2], [5.537, 8.155, 17.848], [1.601, 1.406, 18.734], [9.027, 4.238, 16.232], [5.088, 4.939, 15.756], [7.006, 7.748, 21.8], [3.387, 1.994, 14.064], [7.468, 6.336, 16.348], [5.286, 0.227, 18.017], [2.994, 0.894, 14.922], [7.086, 9.708, 19.95]]}, "structure_after_r2SCAN": {"cell_angstrom": [10.5, 10.5, 31.0], "elements": "O O O O O O O O Si O Si O O O Si O Si O O Si O Si O O Si Si Si O O O Si O O O Si O Si O O O Si O O O O O O O O Si Si Si Si O Si O O O O Si O O Si O Si O Si O O O Si Si Hf O O Hf Hf O O O O Hf O O O O O Hf O Hf O O O O Hf O O Hf O Hf O Hf O O O O O O Hf O O O O Hf Hf Hf O Hf O O Hf O O O Hf O Hf O O O Hf Hf O O Hf O Hf O O O Hf O Hf O O O O W O O P O W O O W W O P O P O O O O O O O O P O O O O", "tags": "001010101101101100101000000111100101010101101000101000101111001110101011212122221212212111121121211212122211222212112122112122122122112111121211111111111111111111111111111111", "positions_angstrom": [[5.346, 7.885, 5.706], [6.791, 5.822, 6.107], [9.62, 2.068, 9.848], [0.037, 2.566, 6.922], [6.825, 6.58, 12.19], [3.437, 4.273, 8.341], [8.82, 5.193, 12.583], [1.665, 0.792, 5.954], [3.763, 8.73, 11.494], [9.64, 10.152, 9.591], [1.586, 2.216, 6.716], [7.396, 4.907, 10.258], [0.192, 8.581, 11.271], [2.336, 8.826, 7.453], [8.531, 0.843, 9.465], [1.588, 3.42, 9.932], [7.77, 0.373, 6.555], [4.191, 5.452, 6.083], [6.58, 3.867, 12.525], [1.474, 7.513, 7.929], [6.74, 4.289, 17.929], [8.383, 5.905, 6.376], [7.542, 0.557, 8.151], [5.347, 9.317, 7.903], [9.937, 8.491, 6.166], [5.214, 8.133, 9.017], [2.143, 9.734, 6.092], [0.074, 3.4, 11.968], [5.036, 8.286, 12.332], [3.914, 8.395, 9.906], [10.517, 10.154, 10.985], [5.153, 6.782, 8.102], [8.458, 3.424, 8.242], [1.309, 4.621, 16.333], [2.932, 2.97, 9.156], [3.71, 10.324, 11.674], [5.375, 6.476, 6.505], [7.46, 9.246, 12.318], [8.534, 5.994, 8.002], [2.51, 7.855, 11.945], [9.028, 3.075, 6.744], [7.488, 1.382, 13.246], [9.945, 4.712, 9.835], [8.937, 9.77, 6.256], [0.724, 6.029, 11.868], [9.098, 7.178, 5.63], [3.725, 9.862, 5.65], [1.899, 6.135, 7.149], [7.488, 0.816, 10.702], [8.52, 4.809, 9.112], [6.506, 8.085, 11.726], [2.922, 4.879, 6.91], [5.168, 9.394, 6.274], [10.449, 7.977, 7.621], [7.969, 0.284, 12.176], [0.84, 8.941, 5.387], [6.458, 8.128, 10.078], [1.383, 0.563, 10.887], [9.594, 0.252, 12.176], [0.055, 3.286, 10.351], [6.382, 10.398, 5.841], [2.355, 1.893, 8.103], [1.224, 7.36, 11.106], [3.69, 2.052, 10.254], [6.584, 2.657, 13.626], [8.192, 1.866, 6.047], [2.855, 1.127, 11.344], [2.261, 3.598, 6.119], [1.531, 7.155, 9.519], [8.988, 4.465, 5.892], [10.38, 4.873, 12.596], [7.38, 5.115, 11.88], [4.418, 2.676, 25.177], [10.089, 2.514, 19.904], [3.129, 4.429, 25.547], [6.656, 7.951, 19.785], [1.753, 4.428, 24.077], [0.631, 9.678, 23.78], [8.41, 6.171, 23.586], [8.405, 9.673, 23.586], [6.941, 2.601, 20.03], [4.415, 9.676, 25.178], [10.285, 6.531, 15.801], [5.884, 6.177, 23.779], [5.569, 7.926, 25.598], [7.243, 4.385, 21.885], [3.157, 9.676, 23.594], [6.247, 4.563, 20.078], [2.088, 9.816, 19.888], [0.704, 4.222, 20.43], [10.178, 9.993, 19.918], [8.375, 7.925, 25.538], [7.31, 0.92, 21.954], [5.115, 6.47, 19.658], [1.752, 7.929, 24.079], [10.495, 6.107, 20.145], [3.124, 0.926, 25.548], [3.489, 9.512, 21.505], [1.97, 7.96, 21.917], [4.421, 6.176, 25.175], [9.917, 0.994, 21.771], [7.004, 4.428, 24.072], [3.789, 9.297, 17.196], [10.816, 7.929, 25.602], [5.571, 4.427, 25.599], [3.127, 7.929, 25.55], [4.113, 2.643, 19.474], [2.105, 4.715, 21.89], [9.664, 9.676, 25.17], [3.161, 6.18, 23.593], [0.633, 2.679, 23.781], [5.88, 9.679, 23.782], [4.645, 4.531, 21.363], [9.665, 2.678, 25.17], [5.914, 0.736, 19.941], [3.911, 7.638, 18.322], [5.567, 0.928, 25.601], [3.613, 2.826, 21.574], [8.374, 0.929, 25.535], [10.814, 0.927, 25.599], [0.759, 8.07, 20.082], [0.406, 7.96, 18.015], [8.376, 4.43, 25.548], [9.827, 8.055, 21.559], [6.997, 0.928, 24.069], [8.407, 2.685, 23.586], [8.701, 9.794, 21.499], [0.636, 6.179, 23.786], [10.818, 4.426, 25.601], [1.839, 0.411, 21.949], [1.75, 0.928, 24.077], [9.665, 6.175, 25.172], [1.742, 2.514, 21.071], [2.594, 7.117, 19.729], [6.999, 7.928, 24.069], [4.532, 7.864, 22.041], [3.509, 6.353, 21.456], [4.472, 0.976, 21.463], [2.154, 4.117, 18.997], [3.159, 2.674, 23.595], [8.872, 6.201, 21.532], [5.881, 2.679, 23.781], [8.552, 2.603, 21.435], [9.719, 4.309, 21.81], [7.122, 3.306, 15.022], [9.138, 9.134, 16.187], [7.61, 6.015, 19.99], [3.208, 4.922, 15.833], [5.072, 2.077, 13.683], [2.867, 6.112, 14.689], [2.88, 2.847, 18.501], [3.535, 6.025, 17.262], [7.031, 4.757, 16.258], [3.318, 3.537, 14.528], [4.892, 9.298, 20.006], [0.937, 0.853, 20.372], [9.356, 7.724, 17.084], [8.324, 7.893, 18.543], [5.304, 9.709, 17.036], [5.874, 9.846, 15.705], [10.476, 5.012, 15.644], [2.787, 2.053, 12.68], [3.379, 3.101, 17.11], [0.293, 4.731, 14.157], [5.857, 8.36, 17.826], [1.924, 1.614, 18.735], [9.26, 4.279, 16.154], [5.341, 5.069, 15.738], [7.361, 7.954, 21.776], [3.552, 2.053, 14.068], [7.744, 6.398, 16.359], [5.579, 0.42, 18.0], [3.138, 1.0, 14.975], [7.418, 9.905, 19.93]]}, "run_times": ["melt and quench of 2 cells with the learned potential PET-MAD, 64 runs (174 atoms): 2,220 to 6,675 s each on 4 vCPUs (AMD EPYC, Intel Xeon).", "r²SCAN relaxation, 128 runs (174 atoms): 137 to 687 s each on 16 vCPUs (AMD EPYC, Intel Xeon).", "HSE06 single point, 4 runs (174 atoms): 412 to 804 s each on 16 vCPUs (AMD EPYC, Intel Xeon)."]}